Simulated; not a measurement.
{"material": "amorphous SiO₂/largely crystalline HfO₂ with an oxide layer of 50% Ba and 50% Mg, at 10.9×10¹⁴ cations/cm²", "family": "thinner and thicker dipole layers between amorphous silica and largely crystalline hafnia", "design": {"dopant": "Ba", "codopant": "Mg", "share": 50, "cations": 12}, "added_cations_1e14_per_cm2": {"Ba": 5.44, "Mg": 5.44}, "method": "Learned potentials made this structure. NEP89 quenched the two films, and PET-MAD relaxed them, and then, with every mass set to 25 u, melted the middle of the stack at 5000 K, held it at 3200 K for 4.5 ps, cooled it to 1400 K in 9 ps and then to 100 K, and relaxed it. r²SCAN at 500 eV (PAW, Γ point, dipole correction) then relaxed it for up to 12 steps, towards 0.12 eV/Å. Atoms tagged 0 stayed where the potentials put them, and those tagged 2 moved as one body. The undoped stacks' and crystalline oxides' values were calculated beforehand in the DFT code, with the same PAW files. A threshold shift is the vacuum step of a blank, which is the same stack with a layer of HfO₂, less this stack's. The blank's layer has as many cations as this one. What HSE06 adds to the blank is taken from a blank with eight. No cell was tested for whether bonds still join the silica to the hafnia.", "check_against_measurements": "At this dose the method failed its check. With La, Al and Y, mean shifts from the blank were 0.37 V off, where predicting no shift gives 0.29, though the three came out in the measured order. From the stack with no layer, which wasn't the check's zero, they were 0.20 V off. The measured values were interpolated or scaled from other doses, and the other elements and quantities are unchecked at this one. No measured shift was compared for Ba. Measured with Mg alone, in other stacks: −0.2 V (Ritzenthaler et al., ICICDT 2015) and −0.5 V (Sato et al., VLSI Symposium 2008), both at unknown doses.", "limits": "There is no silicon channel, gate metal or fixed charge, and the layer was put at the interface by hand. The potentials have no explicit long-range electrostatics. PET-MAD's energies favour large dipoles more than r²SCAN's do, so it probably exaggerates differences between layers. The slab's free faces can set its gap. The melt's height is fixed by an assumed volume for each oxide, which the added thickness mostly repeats.", "note": "This is one small glass. Its step scatters from glass to glass by 0.6 to 1.2 V, depending on the layer, so only the mean of many is a prediction. A state's shares are as the DFT code divides it among the atoms, and another division would give other shares.", "zero_of_the_shifts": "The blank only adds HfO₂ to HfO₂, which should shift nothing, yet its vacuum step lies 0.41 ± 0.05 V from that of the stack with no layer, for an unknown cause. So the zero of these shifts is unsure by about that much, and those from the blank were mostly more negative than the measured ones.", "threshold_shift_of_all_cells_V": {"mean": -1.386, "standard_error": 0.094, "cells": 127, "mean_from_the_stack_with_no_layer": -0.976}, "r2SCAN": {"vacuum_step_hafnia_less_silica_eV": -1.277, "slab_gap_eV": 3.974, "highest_filled_state_shares": {"O": 0.94, "Si": 0.01, "Hf": 0.01, "Mg": 0.01, "Ba": 0.02}, "lowest_empty_state_shares": {"O": 0.41, "Si": 0.01, "Hf": 0.55, "Mg": 0.0, "Ba": 0.03}, "threshold_shift_V": 0.131, "largest_force_left_eV_per_angstrom": 0.11, "dopants": {"Ba": {"effective_coordination_number": 6.29, "oxygen_bond_angstrom": 2.75, "share_of_its_oxygens_on_Si": 0.71, "share_of_its_oxygens_on_Hf": 0.45}, "Mg": {"effective_coordination_number": 4.37, "oxygen_bond_angstrom": 2.016, "share_of_its_oxygens_on_Si": 0.52, "share_of_its_oxygens_on_Hf": 0.57}}, "Si_O_Si_bridges": 39, "oxygens_on_one_Si": 18, "O_O_bonds": 0}, "structure_from_the_learned_potentials": {"cell_angstrom": [10.5, 10.5, 30.0], "elements": "O Si Si O O Si Si O O Si O O Si O O O O O Si O O O O O O O O O Si O O Si O O O Si Si O O O Si O O O Si O O Si O O Si Si Si O Si O O O O Si O O Si Si Si O Si Si O O O O O O Hf O Hf Hf O O O O Hf Hf O Hf O O O O O O Hf Hf O O Hf Hf O O Hf O O Hf Hf O O O O Hf Hf O O Hf O O Hf O O O O O Hf O O Hf O Hf O Hf O O O O Hf O O O Hf O O O O Hf O O O Mg O O Ba O O Mg Ba O O Mg Ba O Ba Mg Mg Ba O Ba O Mg", "tags": "011101000001011010001111010101010000000011110111101000111001010111011001112211222121221112221211221122122221111211211122121212111222221211221121111111111111111111111111", "positions_angstrom": [[0.079, 10.281, 7.686], [9.952, 1.299, 11.562], [7.153, 6.478, 10.064], [1.016, 3.767, 9.873], [1.404, 2.57, 7.483], [6.017, 3.91, 8.804], [5.028, 10.358, 7.051], [2.867, 2.865, 5.372], [10.083, 4.404, 7.706], [9.795, 4.608, 6.095], [2.537, 8.238, 8.455], [9.071, 2.396, 12.268], [1.362, 2.436, 5.861], [9.866, 5.433, 12.023], [6.575, 6.367, 11.57], [9.0, 10.304, 5.527], [8.73, 6.859, 10.109], [5.268, 10.115, 8.63], [1.043, 3.939, 8.282], [8.203, 4.44, 5.744], [0.618, 9.381, 9.856], [5.472, 3.464, 12.214], [1.735, 3.983, 12.535], [0.849, 6.911, 10.389], [4.459, 1.349, 6.747], [9.592, 7.991, 12.345], [0.972, 0.906, 5.471], [6.344, 7.667, 9.255], [0.024, 10.211, 6.049], [2.752, 6.522, 17.079], [4.045, 9.175, 6.518], [4.806, 2.451, 11.13], [6.815, 3.069, 7.527], [0.403, 8.743, 5.528], [2.076, 5.134, 7.888], [9.358, 0.05, 8.739], [3.682, 5.298, 8.11], [0.218, 3.483, 5.334], [10.279, 6.094, 5.645], [7.656, 1.917, 5.408], [5.908, 3.152, 13.812], [3.369, 9.463, 14.97], [1.081, 1.674, 11.419], [3.277, 2.958, 10.718], [0.621, 7.326, 6.268], [4.58, 5.061, 9.438], [10.028, 0.036, 12.591], [6.694, 9.262, 9.493], [8.273, 9.328, 9.011], [2.228, 7.192, 6.057], [9.326, 9.28, 13.303], [4.264, 2.882, 6.218], [7.805, 0.562, 6.272], [8.265, 0.832, 7.818], [1.73, 3.132, 11.185], [5.657, 2.66, 9.751], [7.078, 5.052, 9.222], [6.435, 10.212, 6.268], [4.238, 3.925, 7.476], [4.584, 8.473, 14.629], [4.31, 6.599, 7.356], [4.652, 3.78, 14.607], [3.308, 7.849, 7.066], [1.277, 3.796, 14.151], [0.976, 8.008, 9.157], [9.564, 1.014, 10.016], [7.058, 3.302, 5.956], [9.9, 6.769, 11.233], [9.777, 9.124, 14.867], [5.545, 3.432, 5.339], [0.199, 7.421, 7.852], [10.188, 3.968, 14.46], [9.571, 7.19, 21.052], [5.272, 8.655, 13.178], [4.161, 3.718, 23.14], [0.279, 3.72, 24.614], [8.387, 0.32, 18.965], [5.661, 5.667, 20.569], [5.577, 5.472, 22.657], [3.047, 5.467, 22.852], [2.721, 0.216, 24.663], [4.372, 0.193, 21.059], [6.825, 1.966, 24.24], [0.543, 5.674, 20.538], [8.298, 5.468, 22.852], [6.826, 8.966, 24.241], [4.679, 1.996, 18.797], [2.147, 5.11, 19.629], [4.639, 5.505, 18.94], [7.97, 7.216, 24.664], [5.53, 3.72, 24.612], [5.574, 1.97, 22.655], [3.891, 5.279, 15.936], [1.576, 8.965, 24.242], [7.73, 9.522, 13.595], [7.419, 2.233, 19.644], [1.576, 5.466, 24.243], [4.162, 7.218, 23.141], [1.459, 7.515, 20.067], [5.711, 5.728, 16.438], [1.576, 1.967, 24.24], [0.28, 0.22, 24.614], [7.436, 5.171, 19.752], [9.413, 3.717, 23.14], [9.412, 7.219, 23.14], [0.279, 7.222, 24.616], [0.325, 1.971, 22.657], [5.759, 8.679, 15.802], [6.635, 10.337, 19.841], [8.402, 7.102, 19.287], [5.207, 8.943, 20.391], [3.048, 8.966, 22.852], [8.08, 10.434, 17.022], [8.603, 3.716, 19.012], [7.971, 0.216, 24.663], [1.699, 2.422, 14.865], [7.821, 8.657, 15.793], [4.735, 3.688, 20.925], [2.72, 7.214, 24.665], [3.047, 1.969, 22.851], [6.731, 7.514, 20.306], [8.298, 8.968, 22.852], [3.559, 3.667, 19.072], [2.722, 3.716, 24.666], [9.946, 3.751, 20.83], [9.411, 0.218, 23.139], [1.902, 2.615, 19.399], [5.631, 1.681, 20.433], [3.999, 6.933, 14.545], [4.161, 0.218, 23.139], [5.529, 0.222, 24.613], [0.327, 5.472, 22.658], [8.298, 1.968, 22.85], [5.529, 7.221, 24.616], [0.326, 9.052, 20.561], [0.326, 8.971, 22.656], [1.498, 0.059, 20.328], [4.456, 8.411, 18.685], [6.826, 5.466, 24.242], [5.576, 8.97, 22.657], [4.281, 7.169, 21.069], [9.845, 5.624, 18.891], [7.972, 3.716, 24.665], [0.509, 1.79, 20.447], [3.315, 3.712, 17.105], [9.374, 8.966, 19.09], [4.619, 0.962, 11.602], [6.007, 10.463, 12.644], [2.017, 5.095, 14.813], [7.808, 6.977, 14.712], [0.799, 4.214, 17.114], [7.638, 7.52, 17.476], [7.288, 3.96, 14.152], [7.446, 5.254, 15.749], [1.502, 7.751, 15.259], [6.636, 9.696, 10.991], [9.467, 0.285, 20.967], [7.023, 7.677, 12.953], [2.801, 0.176, 9.832], [8.428, 3.964, 17.076], [8.814, 1.76, 15.117], [8.903, 4.184, 12.983], [3.075, 6.904, 19.026], [3.827, 1.374, 15.909], [6.11, 1.56, 14.042], [4.078, 5.846, 12.147], [9.798, 1.886, 18.754], [5.549, 7.397, 17.42]]}, "structure_after_r2SCAN": {"cell_angstrom": [10.5, 10.5, 30.0], "elements": "O Si Si O O Si Si O O Si O O Si O O O O O Si O O O O O O O O O Si O O Si O O O Si Si O O O Si O O O Si O O Si O O Si Si Si O Si O O O O Si O O Si Si Si O Si Si O O O O O O Hf O Hf Hf O O O O Hf Hf O Hf O O O O O O Hf Hf O O Hf Hf O O Hf O O Hf Hf O O O O Hf Hf O O Hf O O Hf O O O O O Hf O O Hf O Hf O Hf O O O O Hf O O O Hf O O O O Hf O O O Mg O O Ba O O Mg Ba O O Mg Ba O Ba Mg Mg Ba O Ba O Mg", "tags": "011101000001011010001111010101010000000011110111101000111001010111011001112211222121221112221211221122122221111211211122121212111222221211221121111111111111111111111111", "positions_angstrom": [[0.079, 10.281, 7.686], [10.078, 1.168, 11.541], [7.109, 6.462, 9.933], [1.05, 3.701, 9.859], [1.404, 2.57, 7.483], [5.981, 3.893, 8.749], [5.028, 10.358, 7.051], [2.867, 2.865, 5.372], [10.083, 4.404, 7.706], [9.795, 4.608, 6.095], [2.537, 8.238, 8.455], [9.26, 2.258, 12.339], [1.362, 2.436, 5.861], [9.895, 5.343, 11.875], [6.486, 6.367, 11.417], [9.0, 10.304, 5.527], [8.698, 6.799, 9.997], [5.268, 10.115, 8.63], [1.043, 3.939, 8.282], [8.203, 4.44, 5.744], [0.633, 9.394, 9.864], [5.617, 3.411, 12.128], [1.746, 3.848, 12.433], [0.842, 6.925, 10.349], [4.459, 1.349, 6.747], [9.478, 7.896, 12.217], [0.972, 0.906, 5.471], [6.352, 7.657, 9.089], [0.024, 10.211, 6.049], [2.672, 6.294, 17.012], [4.045, 9.175, 6.518], [4.89, 2.416, 11.064], [6.815, 3.069, 7.527], [0.403, 8.743, 5.528], [2.076, 5.134, 7.888], [9.358, 0.05, 8.739], [3.682, 5.298, 8.11], [0.218, 3.483, 5.334], [10.279, 6.094, 5.645], [7.656, 1.917, 5.408], [6.006, 3.107, 13.73], [3.307, 9.392, 14.879], [1.201, 1.505, 11.323], [3.358, 2.872, 10.694], [0.621, 7.326, 6.268], [4.544, 5.038, 9.452], [10.187, -0.133, 12.525], [6.669, 9.231, 9.432], [8.263, 9.342, 9.031], [2.228, 7.192, 6.057], [9.363, 9.169, 13.203], [4.264, 2.882, 6.218], [7.805, 0.562, 6.272], [8.265, 0.832, 7.818], [1.8, 2.986, 11.092], [5.706, 2.622, 9.688], [7.028, 5.054, 9.098], [6.435, 10.212, 6.268], [4.238, 3.925, 7.476], [4.563, 8.445, 14.552], [4.31, 6.599, 7.356], [4.725, 3.748, 14.475], [3.308, 7.849, 7.066], [1.344, 3.711, 14.042], [0.968, 8.04, 9.129], [9.532, 0.993, 10.036], [7.058, 3.302, 5.956], [9.866, 6.694, 11.114], [9.798, 8.935, 14.758], [5.545, 3.432, 5.339], [0.199, 7.421, 7.852], [10.278, 3.978, 14.403], [9.57, 6.997, 20.864], [5.204, 8.711, 13.091], [4.184, 3.511, 22.952], [0.302, 3.514, 24.427], [8.399, 0.134, 18.809], [5.688, 5.464, 20.38], [5.599, 5.266, 22.47], [3.07, 5.26, 22.664], [2.744, 0.009, 24.475], [4.379, -0.005, 20.876], [6.848, 1.76, 24.053], [0.546, 5.473, 20.37], [8.321, 5.261, 22.665], [6.848, 8.759, 24.053], [4.669, 1.787, 18.626], [2.208, 4.894, 19.615], [4.656, 5.281, 18.773], [7.993, 7.009, 24.476], [5.553, 3.514, 24.425], [5.597, 1.764, 22.467], [3.926, 5.169, 15.862], [1.599, 8.758, 24.054], [7.786, 9.533, 13.488], [7.413, 2.035, 19.428], [1.598, 5.26, 24.055], [4.185, 7.011, 22.954], [1.452, 7.312, 19.87], [5.742, 5.648, 16.337], [1.598, 1.76, 24.053], [0.303, 0.013, 24.426], [7.471, 4.98, 19.585], [9.436, 3.511, 22.953], [9.435, 7.012, 22.953], [0.302, 7.015, 24.429], [0.348, 1.764, 22.469], [5.76, 8.669, 15.691], [6.642, 10.14, 19.665], [8.436, 6.903, 19.091], [5.217, 8.751, 20.21], [3.071, 8.76, 22.665], [8.096, 10.294, 16.872], [8.613, 3.522, 18.83], [7.994, 0.009, 24.475], [1.735, 2.331, 14.754], [7.83, 8.555, 15.623], [4.759, 3.473, 20.749], [2.743, 7.007, 24.477], [3.07, 1.762, 22.664], [6.726, 7.316, 20.031], [8.32, 8.761, 22.665], [3.568, 3.464, 18.931], [2.744, 3.51, 24.478], [9.949, 3.551, 20.653], [9.434, 0.011, 22.952], [1.868, 2.447, 19.158], [5.642, 1.476, 20.25], [4.026, 6.895, 14.517], [4.184, 0.011, 22.952], [5.552, 0.015, 24.425], [0.35, 5.265, 22.47], [8.321, 1.762, 22.663], [5.552, 7.014, 24.428], [0.343, 8.858, 20.371], [0.349, 8.764, 22.469], [1.492, -0.129, 20.083], [4.444, 8.231, 18.515], [6.849, 5.26, 24.054], [5.599, 8.764, 22.47], [4.306, 6.964, 20.882], [9.882, 5.424, 18.7], [7.994, 3.51, 24.477], [0.517, 1.598, 20.245], [3.36, 3.56, 16.963], [9.401, 8.77, 18.9], [4.782, 0.965, 11.658], [6.158, 10.471, 12.642], [2.161, 5.001, 14.629], [7.703, 6.939, 14.487], [0.834, 4.033, 16.963], [7.732, 7.341, 17.255], [7.382, 3.903, 14.059], [7.474, 5.222, 15.608], [1.511, 7.622, 15.274], [6.541, 9.496, 10.979], [9.482, 0.092, 20.781], [6.97, 7.738, 12.702], [3.094, -0.526, 10.642], [8.444, 3.813, 16.906], [8.874, 1.711, 15.074], [9.008, 4.1, 12.903], [3.109, 6.686, 18.924], [3.92, 1.291, 15.802], [6.206, 1.527, 14.021], [4.083, 5.611, 12.207], [9.803, 1.696, 18.56], [5.632, 7.327, 17.275]]}, "run_times": ["melt and quench of 2 cells with the learned potential PET-MAD, 64 runs (168 atoms): 2,081 to 5,093 s each on 4 vCPUs (AMD EPYC, Intel Xeon).", "r²SCAN relaxation, 127 runs (168 atoms): 87 to 958 s each on 16 vCPUs (AMD EPYC, Intel Xeon).", "HSE06 single point, 4 runs (168 atoms): 447 to 773 s each on 16 vCPUs (AMD EPYC, Intel Xeon)."]}